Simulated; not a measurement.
{"formula": "La2IrPt3Ge4", "space_group": "P-4m2", "property": "Bader charges", "method": {"name": "r²SCAN, with Bader's analysis of the density", "program": "our DFT code", "known_error": "In our tests on over 100 crystals, our DFT code's and VASP's mean charges of an element differed by 0.01 e in the median, and by about 0.3 e at most, in perchlorates, where our DFT code's match a calculation with all the electrons."}, "notes": ["Sites are numbered by element in the order of the structure's list, and are given only where an element's atoms differ by 0.05 e or more.", "A Bader charge is not an oxidation state: in a salt it's usually smaller, and in an alloy it also counts how the atoms share the space.", "Our own script averages the atoms' charges, and gives any maximum of the density on a bond between two like atoms of a non-metal or metalloid to those atoms.", "Electrons between the atoms, as in an electride, count as an atom's unless the density has a maximum there.", "The values leave out spin–orbit coupling."], "caution": "The crystal's structure or ground state is in some doubt; see the notes after the results.", "values": {"mean_charges_e": {"La": 1.64, "Ir": -0.86, "Pt": -1.17, "Ge": 0.27}, "charges_of_unlike_sites_e": {"Pt1": -0.89, "Pt2": -1.31}, "mean_basin_volumes_Å3": {"La": 20.7, "Ir": 21.9, "Pt": 22.6, "Ge": 15.2}}, "structure": {"cell": {"a": 4.328, "c": 10.245}, "sites": [["La", "2g", 0, 0.5, 0.2547], ["Ir", "1a", 0, 0, 0], ["Pt", "1b", 0.5, 0.5, 0], ["Pt", "2g", 0, 0.5, 0.6262], ["Ge", "1c", 0.5, 0.5, 0.5], ["Ge", "1d", 0, 0, 0.5], ["Ge", "2g", 0, 0.5, 0.8703]], "relaxed_in": "r²SCAN", "starting_structure": "a calculated one from the Alexandria database"}, "ground_state": {"method": "r²SCAN", "program": "our DFT code", "energy_above_hull_meV_per_atom": 28, "magnetic_order": "ferromagnetic", "kind_of_order_is_decided_in_this_method": false}, "notes_on_the_results": {"notes": ["The remaining notes are on the crystal's structure and ground state.", "The magnetic order is undecided, since the lowest states are too close to rank with confidence. DFT often gives a metal weak moments that the real one lacks, so this one's may not be real.", "Spin–orbit coupling takes the ground state's largest spin moment from 0.18 to 0.12 μB."]}, "run_times": {"this_property": ["Our DFT code, r²SCAN single point with Bader charges (10 atoms, 512 k-points, spin-polarised): 44 s on 16 vCPUs (AMD EPYC)."]}}